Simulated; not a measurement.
{"formula": "SrCa2Bi2", "space_group": "P-3m1", "property": "Bader charges", "method": {"name": "r²SCAN+rVV10, with Bader's analysis of the density", "program": "our DFT code", "known_error": "In our tests on over 100 crystals, our DFT code's and VASP's mean charges of an element differed by 0.01 e in the median, and by about 0.3 e at most, in perchlorates, where our DFT code's match a calculation with all the electrons."}, "notes": ["A Bader charge is not an oxidation state: in a salt it's usually smaller, and in an alloy it also counts how the atoms share the space.", "Our own script averages the atoms' charges, and gives any maximum of the density on a bond between two like atoms of a non-metal or metalloid to those atoms.", "The values leave out spin–orbit coupling.", "The remaining notes are on the crystal's structure and ground state.", "Without spin–orbit coupling, the gap in r²SCAN+rVV10 of a compound of Pb, Bi or Po can be far wider than the real one, as it is in PbTe and Bi₂Te₃.", "With spin–orbit coupling a gap in r²SCAN+rVV10 is usually too narrow, so it needn't be nearer the real one than the gap without."], "structure": {"cell": {"a": 5.196, "c": 8.036}, "sites": [["Sr", "1a", 0, 0, 0], ["Ca", "2d", "1/3", "2/3", 0.3542], ["Bi", "2d", "1/3", "2/3", 0.765]], "relaxed_in": "r²SCAN+rVV10", "starting_structure": "a calculated one from the Alexandria database"}, "values": {"mean_charges_e": {"Sr": 1.42, "Ca": 1.37, "Bi": -2.08}, "mean_basin_volumes_Å3": {"Sr": 22.7, "Ca": 17.3, "Bi": 65.3}}, "ground_state": {"method": "r²SCAN+rVV10", "program": "our DFT code", "energy_above_hull_meV_per_atom": 0, "magnetic_order": "none"}, "run_times": {"this_property": ["Our DFT code, r²SCAN+rVV10 single point with Bader charges (5 atoms, 243 k-points): 6 s on 4 vCPUs (AMD EPYC)."]}}